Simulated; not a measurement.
{"formula": "Sc4Ti3O12", "space_group": "P1", "property": "lattice thermal conductivity", "of": {"temperature_K": 600}, "method": {"name": "the phonons' Boltzmann equation with three-phonon, four-phonon and isotope scattering, and wave-like tunnelling between branches, on forces from r²SCAN", "program": "The DFT code, phono3py 4.13 and FourPhonon 1.3, with our own scripts for the force constants", "known_error": "In our tests near 300 K, some in PBEsol, crystals that were too anharmonic for this method or had imaginary modes came out at 0.3 to 4 times the measured value."}, "notes": ["The crystal is taken as perfectly ordered, and any mixing of its elements on one kind of site, as in a solid solution, would usually lower the conductivity, and greatly if their masses differ widely.", "An element's sites are numbered in the order in which the structure lists them.", "Wavevectors q are in the reciprocal axes of the conventional cell.", "The remaining notes are on the crystal's structure and ground state.", "In a wide-gap oxide of Ti, V, Nb, Ta, Mo or W, the gap in r²SCAN is typically 0 to 15% below the measured edge of absorption, by our tests."], "caution": "Some of these results are doubtful; see the notes after them.", "structure": {"cell": {"a": 5.9, "b": 5.964, "c": 6.047, "alpha": 99.46, "beta": 99.46, "gamma": 99.23}, "sites": [["Sc", "1a", 0, 0, 0], ["Sc", "1a", 0.0885, 0.5581, 0.2518], ["Sc", "1a", 0.5379, 0.2988, 0.193], ["Sc", "1a", 0.6964, 0.826, 0.4801], ["Ti", "1a", 0.237, 0.0824, 0.5354], ["Ti", "1a", 0.3799, 0.6953, 0.8724], ["Ti", "1a", 0.7577, 0.3969, 0.7302], ["O", "1a", 0.0671, 0.5955, 0.8984], ["O", "1a", 0.2057, 0.261, 0.2992], ["O", "1a", 0.3012, 0.7737, 0.5581], ["O", "1a", 0.3524, 0.9964, 0.9846], ["O", "1a", 0.4299, 0.3697, 0.7609], ["O", "1a", 0.4641, 0.6295, 0.1807], ["O", "1a", 0.5731, 0.126, 0.4758], ["O", "1a", 0.7016, 0.7491, 0.8108], ["O", "1a", 0.8083, 0.2817, 0.022], ["O", "1a", 0.8169, 0.5037, 0.4577], ["O", "1a", 0.9669, 0.8691, 0.286], ["O", "1a", 0.987, 0.1101, 0.6848]], "relaxed_in": "r²SCAN", "starting_structure": "a calculated one from the Alexandria database"}, "values": {"conductivity_W_per_m_K": null}, "ground_state": {"method": "r²SCAN", "program": "dft", "energy_above_hull_meV_per_atom": 16, "magnetic_order": "none"}, "notes_on_the_results": {"notes": ["The conductivity isn't settled, since at 600 K the calculated widths of its phonons are on average 10.8% of their frequencies, and we trust this perturbation theory only up to 8%. The fitted force constants give no imaginary phonon.", "The solution itself came to 2.11 W/(m K), as a mean over directions. That and the figures below may be far off, and count as no values. In our tests, crystals that were too anharmonic mostly came out at 0.4 to 0.9 times their measured conductivities, but CuI at 4 times. The force constants were fitted to the forces in 296 randomly displaced supercells, with Born charges found by perturbation theory with r²SCAN.", "By direction, the solution came to 2.09 W/(m K) along a, 2.11 along b and 2.08 along c, and its principal values are 1.96, 2.10 and 2.27. The lowest lies 40° from a.", "The heat capacity is 3.57 MJ/(m³ K). In displacements as large as classical thermal motion's, the cubic forces are 19% of the harmonic ones. The strongest bonds set that figure, which says little of a loosely held atom. Over all the modes, most of which carry little heat, the phonons' widths are on average 10.8% of their frequencies. Four-phonon collisions make 25% of the scattering of those that carry the heat.", "Half of the heat is carried by phonons below 70 cm⁻¹, and nine tenths below 389, in a spectrum that reaches 800. Half is carried by free paths of over 4.4 nm, in modes that hold 0.30% of the heat capacity. Half is carried by phonons that are faster than 4.3 km/s, and half by those that live longer than 0.93 ps. These medians follow whichever modes still carry the heat, so more scattering can raise them.", "By frequency, in steps of 50 cm⁻¹ from zero, the shares of the heat are 23, 40, 8, 5, 5, 3, 3, 3, 3 and 2%, with 5% above 500. By branch, counted from the lowest at each wavevector, the first 6 carry 14, 45, 10, 2, 1 and 1%, and the other 51 together 27%.", "These are the 8 modes with the largest shares of the heat on this mesh of 343 wavevectors, each with its number of equivalent wavevectors, its frequency, speed and lifetime, and their joint share: branch 2 at q = (1/7, 0, 0), ×2, 43 cm⁻¹, 5.3 km/s, 7.4 ps, 6.9%; branch 2 at q = (0, 0, 1/7), ×2, 41 cm⁻¹, 5.1 km/s, 6.4 ps, 5.4%; branch 2 at q = (1/7, −1/7, 0), ×2, 53 cm⁻¹, 5.0 km/s, 6.1 ps, 4.8%; branch 2 at q = (0, 1/7, 0), ×2, 42 cm⁻¹, 5.2 km/s, 5.0 ps, 4.3%; branch 2 at q = (0, 1/7, −1/7), ×2, 53 cm⁻¹, 5.2 km/s, 4.7 ps, 4.0%; branch 3 at q = (0, 1/7, 0), ×2, 70 cm⁻¹, 8.3 km/s, 1.6 ps, 3.6%; branch 2 at q = (1/7, 0, −1/7), ×2, 54 cm⁻¹, 5.1 km/s, 3.8 ps, 3.1%; branch 1 at q = (0, 1/7, 0), ×2, 34 cm⁻¹, 4.3 km/s, 2.4 ps, 1.4%. The modes nearest Γ also stand for the longer waves that the mesh misses, so their shares, and those of the lowest frequencies, depend on the mesh. The four-phonon rates are sampled at random, so the lifetime and share of a mode that is scattered mostly that way can be far off.", "It would be 14% higher without four-phonon scattering, the same with one isotope of each element, and the same by relaxation times, which treat every collision as resisting the flow. Tunnelling between modes gives 69% of it, or 1.5 W/(m K), which is left out of the shares of the heat above. Our own correction for the longest sound waves, which phono3py's mesh samples poorly, gives 6% of the conductivity. In grains of 100 nm, whose walls scatter every phonon, it is 2.04 W/(m K), or 97% as much. That includes 1.5 W/(m K) of tunnelling, which was calculated again with the walls' scattering added to the modes' widths. Of the heat in those grains, tunnelling aside, half is carried below 80 cm⁻¹ and nine tenths below 408, and the lowest three branches carry 64%. Tunnelling isn't calculated again for the mean values without four-phonon scattering and with one isotope of each element, but is held at 1.5 W/(m K).", "By the fitted force constants, the lowest optical mode at Γ is 109 cm⁻¹, with 52% of its kinetic energy on Ti (45% on Ti3), 33% on O (11% on O12) and 16% on Sc; and the lowest mode of the waves that double the cell, at q = (1/2, 0, 1/2), is 70 cm⁻¹, with 38% of its kinetic energy on O, 33% on Ti (21% on Ti3) and 29% on Sc (16% on Sc3). A mode can be low because its atoms are heavy, so these shares needn't show which atom is held most loosely.", "At 600 K its phonons are strongly damped. Heat then also shifts their frequencies, which is left out, and can change the value by a third or more.", "A separate calculation of its harmonic spectrum, by frozen waves, found no imaginary mode at its own wavevectors."]}, "run_times": {"this_property": ["Drawing of randomly displaced supercells: 7 s on 4 vCPUs (AMD EPYC).", "r²SCAN single point, 178 runs: from 6 s (57 atoms, 2×2×2 k-mesh) to 23 s (95 atoms, 9 k-points) on 16 vCPUs (AMD EPYC), summing to 39 min.", "r²SCAN single point, 122 runs: from 14 s (57 atoms, 4 k-points) to 31 s (76 atoms, 4 k-points) on 4 vCPUs (AMD EPYC), summing to 43 min.", "r²SCAN DFPT permittivity and Born charges with their ground state (19 atoms, 48 k-points, further k-points of its own for the field's response): 22 s on 16 vCPUs (AMD EPYC).", "phono3py and FourPhonon, phonon Boltzmann transport with three-phonon scattering and randomly sampled four-phonon processes, after a fit of force constants to given forces (19 atoms, 343 three-phonon q-points): 46 min on 32 vCPUs (AMD EPYC).", "Together these used 38 vCPU-hours."]}}